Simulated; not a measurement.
{"formula": "Li2TaVSe4", "space_group": "P-6m2", "property": "band gap", "method": {"name": "HSE06, without phonons or spin–orbit coupling", "program": "dft", "known_error": "In our tests HSE06 left no gap in two magnets that are measured to have one of about 1 eV or more."}, "notes": ["The calculation keeps the crystal's symmetry, so it could miss a gap that needs orbitals or charges to order, or atoms to pair.", "The remaining notes are on the crystal's structure and ground state.", "Without a U, r²SCAN can turn an insulating sulfide or selenide with moments into a metal, as r²SCAN did GaV₄S₈ in our tests, though most such metals had no gap in HSE06 either.", "r²SCAN can give a metal moments that are too large, or that the real one lacks, and can choose the wrong order."], "caution": "The crystal's structure or ground state is in some doubt; see the notes after the results.", "values": {"band_gap_eV": 0.0}, "structure": {"cell": {"a": 3.514, "c": 13.431}, "sites": [["Li", "2g", 0, 0, 0.254], ["Ta", "1a", 0, 0, 0], ["V", "1b", 0, 0, 0.5], ["Se", "2h", "1/3", "2/3", 0.1229], ["Se", "2i", "2/3", "1/3", 0.3834]], "relaxed_in": "r²SCAN", "starting_structure": "a calculated one from the Open Quantum Materials Database"}, "ground_state": {"method": "r²SCAN", "program": "dft", "energy_above_hull_meV_per_atom": 45, "band_gap_eV": 0.0, "band_gap_with_spin_orbit_eV": 0.0, "magnetic_order": "antiferromagnetic"}, "notes_on_the_results": {"notes": ["The bands touch, cross or nearly do, so any gap is under 0.05 eV.", "The band edges aren't followed once the gap has closed, so how far the bands overlap or have crossed is unknown.", "The remaining notes are on the crystal's structure and ground state.", "In its magnetic order, a distortion shifts atoms by up to 0.02 Å, which is averaged out in the structure that is given."]}, "run_times": {"this_property": ["HSE06 single point with band energies, 2 runs (32 atoms, 24 k-points, bands at 5 k-points, spin-polarised): 5.5 to 5.9 min each on 32 vCPUs (Intel Xeon).", "PBEsol+U single point, 4 runs (32 atoms, 4 k-points, spin-polarised): 12 to 17 s each on 4 vCPUs, summing to 55 s.", "PBEsol+U search for the lowest filling of the orbitals (32 atoms, 4 k-points, spin-polarised, light settings): 3.4 min on 4 vCPUs (Intel Xeon).", "Together these used 6.3 vCPU-hours."]}}